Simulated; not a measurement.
{"formula": "W", "space_group": "Pm-3n", "property": "electric field gradients and quadrupole couplings", "method": {"name": "r²SCAN", "program": "dft", "known_error": "In our tests on 74 crystals, 83 quadrupole couplings of various elements lay typically 10% from the measured ones, and within 25% four times in five, though small ones can be far off."}, "notes": ["The gradients are for atoms at rest. Vzz is the tensor's principal value of largest size. A site's number counts its element's sites in the structure's order.", "Spin–orbit coupling is left out, which can move the gradients at and beside W. In our tests it moved some heavy elements' by next to nothing, and Bi's in Bi₂Se₃ by over half.", "We haven't compared a gradient at W2 with measurement, so the known error doesn't cover it.", "The remaining notes are on the crystal's structure and ground state.", "A real form can lie above another if it is made at high pressure or temperature. DFT can also misrank two forms, as r²SCAN puts rutile above anatase, and hcp Co above bcc."], "structure": {"cell": {"a": 5.054}, "sites": [["W", "2a", 0, 0, 0], ["W", "6c", 0.25, 0, 0.5]], "relaxed_in": "r²SCAN", "starting_structure": "a calculated one from the Open Quantum Materials Database"}, "values": {"sites": {"W1": {"Vzz_1e21_V_per_m2": 0.0}, "W2": {"Vzz_1e21_V_per_m2": -3.77, "asymmetry": 0.0, "Vzz_axis": "along ⟨100⟩ (towards a neighbouring W)"}}}, "ground_state": {"method": "r²SCAN", "program": "dft", "energy_above_hull_meV_per_atom": 111, "magnetic_order": "none"}, "notes_on_the_results": {"notes": ["By Löwdin's projections, W2's d orbitals hold 5.00 electrons, and dxy + dx²−y² − (dxz + dyz)/2 − dz² is −0.14, with z along the axis of Vzz. These counts move charge from anions to cations, so they compare only between sites with like neighbours, and to about 0.03 electron. A positive imbalance makes Vzz more positive, but uneven p orbitals, which aren't counted, often outweigh it.", "The remaining notes are on the crystal's structure and ground state.", "The crystal lies 111 meV per atom above another structure of this formula, a measured one (COD 9006486) in space group Im-3m."]}, "run_times": {"this_property": ["r²SCAN single point with electric field gradients, 2 runs (8 atoms): 6 s (1,458 k-points) and 10 s (3,456 k-points) on 4 vCPUs (AMD EPYC).", "r²SCAN single point (8 atoms, 686 k-points): 13 s on 4 vCPUs (Intel Xeon).", "Together these used 1.9 vCPU-minutes."]}}